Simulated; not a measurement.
{"formula": "Zn7Ga2", "space_group": "P-31m", "property": "optical response and colour of a metal", "method": {"name": "r²SCAN", "program": "dft", "known_error": "In our tests on 21 metals, its reflectance near 633 nm missed the measured one by 4 percentage points in the median, but by 19 to 28 in copper, TiN and AuAl₂, and in an earlier test by 38 in VN."}, "notes": ["The spectrum is that of independent particles, without local fields or spin–orbit coupling. The free electrons' damping isn't calculated, but taken as 0.1 eV. The transitions between bands are smeared by 0.1 eV, and their lifetimes, which would smooth peaks and dips, are left out.", "A reflectance is a flat surface's at normal incidence, and the colour is that of its mirror reflection in daylight. They and ε are means over polarisations. The film is free-standing and has that mean ε, and the sunlight is AM1.5G. The sphere is far smaller than the wavelength, and a value for a range is a mean over photon energy. The dip is the lowest clear local minimum from 390 to 750 nm, and its place is only rough.", "The lowest plasmon is taken as the first energy at which ε₁ rises through zero with an ε₂ under 2, or under 5 if that zero is sharp. The strongest peak of energy loss can lie far higher. Over 8 eV ε₁ often grazes zero, so the plasmon can be many eV wide, and another zero could have counted. Its energy hasn't been tested against measurement."], "values": {"unscreened_plasma_energy_of_free_electrons_eV": 9.74, "least_unscreened_plasma_energy_over_polarisations_eV": 8.53, "polarisation_of_plasmon_and_onset": "across c", "lowest_plasmon_eV": 12.79, "interband_onset_eV": null, "reflectance_percent": {"450 nm": 80, "550 nm": 82, "633 nm": 90, "650 nm": 91}, "permittivity_at_633_nm": {"ε1": -35, "ε2": 12}, "dip_in_reflectance": {"wavelength_nm": 490, "reflectance_percent": 77}, "interband_ε2": {"0.5 eV": 247, "0.75 eV": 64, "1 eV": 36, "1.25 eV": 33, "1.5 eV": 20, "2 eV": 11, "3 eV": 12, "5 eV": 1.6}, "plasmonic_quality_−ε1/ε2_at_633_nm": 2.9, "colour_CIELAB": {"L*": 93, "a*": 5, "b*": 2, "C*": 5}, "sunlight_absorbed_by_an_opaque_piece_percent": 11, "daylight_through_a_10_nm_film_percent": 17, "width_of_hyperbolic_range_eV": 0.0, "absorption_of_a_small_sphere_in_water_um2_per_um3": {"400 to 700 nm": 5.8, "700 to 1350 nm": 0.68}, "mean_interband_ε2_from_800_to_2500_nm": 59}, "structure": {"cell": {"a": 4.952, "c": 6.391}, "sites": [["Zn", "1a", 0, 0, 0], ["Zn", "6k", 0.3292, 0, 0.3376], ["Ga", "2c", "1/3", "2/3", 0]], "relaxed_in": "r²SCAN", "starting_structure": "a calculated one from the Alexandria database"}, "ground_state": {"method": "r²SCAN", "program": "dft", "energy_above_hull_meV_per_atom": 57, "magnetic_order": "none"}, "notes_on_the_results": {"notes": ["The free electrons' plasma energy is 9.74 eV (10.3 across c and 8.5 along c). The plasmon is given for light polarised across c, where the crystal conducts best. With the transitions between bands, the lowest plasmon lies at 12.79 eV, where that polarisation's ε₁ rises through zero and ε₂, with the free electrons' part, is 0.57.", "Up to 8 eV, the mean ε₂ of the transitions between bands has a local peak of 18 at 2.6 eV. For light polarised across c, the ε₂ of the transitions between bands is already over 1 at 0.3 eV, the lowest energy that is looked at, so no onset is given. A clear window, in which it stays under 1 just above the plasmon, is looked for only where the plasmon lies under 5 eV.", "At 633 nm, depending on the polarisation, it reflects 93% across c and 83% along c, a contrast of 10 points.", "The absorption of a small sphere of it in water has no strong, clear peak between 0.5 and 5 eV, but rises to 44 μm² per μm³ by 5 eV. The sphere's plasmon needs ε₁ near −3.5 and a small ε₂."]}, "run_times": {"this_property": ["r²SCAN single point with independent-particle optics (9 atoms, 567 k-points, 103 bands, k·p interpolation between the k-points): 47 s on 4 vCPUs (AMD EPYC)."]}}